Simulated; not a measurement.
{"formula": "ScTaRu", "space_group": "I4/mmm", "property": "optical response and colour of a metal", "method": {"name": "r²SCAN", "program": "dft", "known_error": "In our tests on 21 metals, its reflectance near 633 nm missed the measured one by 4 percentage points in the median, but by 19 to 28 in copper, TiN and AuAl₂, and in an earlier test by 38 in VN."}, "notes": ["The spectrum is that of independent particles, without local fields or spin–orbit coupling. The free electrons' damping isn't calculated, but taken as 0.1 eV. The transitions between bands are smeared by 0.1 eV, and their lifetimes, which would smooth peaks and dips, are left out.", "A reflectance is a flat surface's at normal incidence, and the colour is that of its mirror reflection in daylight. They and ε are means over polarisations. The film is free-standing and has that mean ε, and the sunlight is AM1.5G. The sphere is far smaller than the wavelength, and a value for a range is a mean over photon energy. The dip is the lowest clear local minimum from 390 to 750 nm, and its place is only rough.", "The lowest plasmon is taken as the first energy at which ε₁ rises through zero with an ε₂ under 2, or under 5 if that zero is sharp. The strongest peak of energy loss can lie far higher. Over 8 eV ε₁ often grazes zero, so the plasmon can be many eV wide, and another zero could have counted. Its energy hasn't been tested against measurement."], "structure": {"cell": {"a": 3.121, "c": 23.688}, "sites": [["Sc", "4e", 0, 0, 0.0741], ["Ta", "4e", 0, 0, 0.2107], ["Ru", "4e", 0, 0, 0.3541]], "relaxed_in": "r²SCAN", "starting_structure": "a calculated one from the Alexandria database"}, "values": {"unscreened_plasma_energy_of_free_electrons_eV": 2.9, "least_unscreened_plasma_energy_over_polarisations_eV": 1.53, "polarisation_of_plasmon_and_onset": "across c", "lowest_plasmon_eV": 11.39, "interband_onset_eV": null, "reflectance_percent": {"450 nm": 54, "550 nm": 51, "633 nm": 55, "650 nm": 55}, "permittivity_at_633_nm": {"ε1": 6.5, "ε2": 25}, "dip_in_reflectance": {"wavelength_nm": 570, "reflectance_percent": 51}, "interband_ε2": {"0.5 eV": 28, "0.75 eV": 23, "1 eV": 30, "1.25 eV": 26, "1.5 eV": 28, "2 eV": 24, "3 eV": 21, "5 eV": 12}, "colour_CIELAB": {"L*": 77, "a*": 1, "b*": -2, "C*": 2}, "sunlight_absorbed_by_an_opaque_piece_percent": 46, "daylight_through_a_10_nm_film_percent": 19, "width_of_hyperbolic_range_eV": 0.0, "absorption_of_a_small_sphere_in_water_um2_per_um3": {"400 to 700 nm": 9.8, "700 to 1350 nm": 3.6}, "mean_interband_ε2_from_800_to_2500_nm": 27}, "ground_state": {"method": "r²SCAN", "program": "dft", "energy_above_hull_meV_per_atom": 78, "magnetic_order": "none"}, "notes_on_the_results": {"notes": ["The free electrons' plasma energy is 2.90 eV (3.4 across c and 1.5 along c). The plasmon is given for light polarised across c, where the crystal conducts best. That polarisation's ε₁ first rises through zero at 0.64 eV, but with an ε₂ of 21 that is too damped to count as a plasmon. The lowest zero that is sharp, or has little loss, is the plasmon at 11.39 eV.", "Up to 8 eV, the mean ε₂ of the transitions between bands has a local peak of 30 at 1.0 eV. For light polarised across c, the ε₂ of the transitions between bands is already over 1 at 0.3 eV, the lowest energy that is looked at, so no onset is given. A clear window, in which it stays under 1 just above the plasmon, is looked for only where the plasmon lies under 5 eV.", "At 633 nm, depending on the polarisation, it reflects 55% across c and 53% along c, a contrast of 2 points.", "The absorption of a small sphere of it in water has no strong, clear peak between 0.5 and 5 eV, but rises to 45 μm² per μm³ by 5 eV. The sphere's plasmon needs ε₁ near −3.5 and a small ε₂.", "From 3.03 eV to 3.59 eV, ε₁ is negative for one polarisation and positive for another, and that is the widest of several such stretches. But to count as hyperbolic it has to be larger in size than ε₂ in both, and no such range is 0.05 eV wide. Within that stretch it comes nearest at 3.49 eV, where ε is −3.8 + 18i across c and 5.0 + 23i along c."]}, "run_times": {"this_property": ["r²SCAN single point with independent-particle optics (6 atoms, 512 k-points, 256-point k-mesh for the optics, 105 bands, k·p interpolation between the k-points): 86 s on 4 vCPUs (Intel Xeon)."]}}